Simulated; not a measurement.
{"series": "Ge in place of Rh at the grain boundaries of RhAl (CsCl type)", "what_changes": "the boundary", "about": "These values are gathered from the members' own records, and the series may have further members that aren't given here. A pair of members is compared in the methods that have both. The methods disagree on it if two put it in opposite orders, each by more than any stated margin, and it's otherwise too close to tell if one is within that margin. Signs are counted likewise. A percentage is null where the mean size is within the margin. Agreement between methods doesn't show that they're right.", "quantities": [{"quantity": "segregation energy, in eV: the guest's lowest form at the boundary less its lowest in the bulk, so negative where it's bound", "methods_and_checks": ["r²SCAN relaxations, from a learned potential's search, with the other methods as single points on those structures, scaled to their own lattices. They're at 0 K, with one guest in a small periodic cell. A guest is kept to its named sort of site, in the bulk too, though it may prefer another. In our tests on 6 cases in conducting compounds, twice the area moved the lowest segregation energy by 0.03 eV on average (3% of the mean size, and at most 0.05 eV), and the change in the work of separation by 0.02 eV on average (2% of the mean size, and at most 0.03 eV). Harder searches on other potentials found a form over 0.05 eV lower, in the bulk or at the boundary, in 1 of 20 random cases, and on the faces in 1 of 20. The wider cells were of NiAl, RuAl and TiN, the searches were in those, ZrN and TaN, and neither had a silicide or an antisite. Too few measurements could be compared to pass or fail our segregation energies in conducting compounds. Against the only one, a loosely measured free energy in NiAl, r²SCAN bound the guest too strongly, by 438% of the measured size."], "members": [{"member": "Σ3 (112)[1-10] symmetric tilt boundary", "r²SCAN": -1.3, "PBEsol": -1.21, "RPBE": -1.14}, {"member": "Σ5 (310)[001] symmetric tilt boundary", "r²SCAN": -2.24, "PBEsol": -2.08, "RPBE": -1.93}, {"member": "Σ3 (111)[1-10] symmetric tilt boundary", "r²SCAN": -2.0, "PBEsol": -1.94, "RPBE": -1.75}], "agreement": {"margin": 0.05, "all methods": {"on_each_member's_sign": {"agree": 3, "disagree": 0}, "on_each_pair's_order": {"agree": 3, "disagree": 0}}, "PBEsol against r²SCAN": {"on_each_member's_sign": {"agree": 3, "disagree": 0}, "on_each_pair's_order": {"agree": 3, "disagree": 0}, "mean_difference": 0.103, "mean_absolute_difference_as_percent_of_the_mean_size": 5.6, "mean_absolute_difference_in_changes_between_members_as_percent_of_their_mean_size": 10.6}, "RPBE against r²SCAN": {"on_each_member's_sign": {"agree": 3, "disagree": 0}, "on_each_pair's_order": {"agree": 3, "disagree": 0}, "mean_difference": 0.24, "mean_absolute_difference_as_percent_of_the_mean_size": 13.0, "mean_absolute_difference_in_changes_between_members_as_percent_of_their_mean_size": 16.0}}}, {"quantity": "change in the ideal work of separation, in eV for each guest, when the boundary is parted into two free faces, with the guest in its lowest form on or just under either face", "methods_and_checks": ["r²SCAN relaxations, from a learned potential's search, with the other methods as single points on those structures, scaled to their own lattices. They're at 0 K, with one guest in a small periodic cell. A guest is kept to its named sort of site, in the bulk too, though it may prefer another. In our tests on 6 cases in conducting compounds, twice the area moved the lowest segregation energy by 0.03 eV on average (3% of the mean size, and at most 0.05 eV), and the change in the work of separation by 0.02 eV on average (2% of the mean size, and at most 0.03 eV). Harder searches on other potentials found a form over 0.05 eV lower, in the bulk or at the boundary, in 1 of 20 random cases, and on the faces in 1 of 20. The wider cells were of NiAl, RuAl and TiN, the searches were in those, ZrN and TaN, and neither had a silicide or an antisite. Too few measurements could be compared to pass or fail our changes to cohesion in conducting compounds. r²SCAN had the right sign for 0 of 2 guests that mechanical tests find to strengthen NiAl's boundaries, or for 2 of 2 with the guest left where the cut finds it. No other compound was checked."], "members": [{"member": "Σ3 (112)[1-10] symmetric tilt boundary", "r²SCAN": -2.7, "PBEsol": -2.61, "RPBE": -2.28}, {"member": "Σ5 (310)[001] symmetric tilt boundary", "r²SCAN": -2.37, "PBEsol": -2.42, "RPBE": -2.0}, {"member": "Σ3 (111)[1-10] symmetric tilt boundary", "note": "So its faces are metastable, and the value of a guest that disturbs them is unsure by up to about 0.3 eV. ", "r²SCAN": -2.59, "PBEsol": -2.51, "RPBE": -2.26}], "agreement": {"margin": 0.05, "all methods": {"on_each_member's_sign": {"agree": 3, "disagree": 0}, "on_each_pair's_order": {"agree": 2, "disagree": 0, "too_close_to_tell": 1}}, "PBEsol against r²SCAN": {"on_each_member's_sign": {"agree": 3, "disagree": 0}, "on_each_pair's_order": {"agree": 3, "disagree": 0}, "mean_difference": 0.04, "mean_absolute_difference_as_percent_of_the_mean_size": 2.9, "mean_absolute_difference_in_changes_between_members_as_percent_of_their_mean_size": 42.4}, "RPBE against r²SCAN": {"on_each_member's_sign": {"agree": 3, "disagree": 0}, "on_each_pair's_order": {"agree": 2, "disagree": 0, "too_close_to_tell": 1}, "mean_difference": 0.373, "mean_absolute_difference_as_percent_of_the_mean_size": 14.6, "mean_absolute_difference_in_changes_between_members_as_percent_of_their_mean_size": 27.3}}}]}